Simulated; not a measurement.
{"formula": "ThRh", "space_group": "Cmcm", "property": "relaxed structure and formation energy", "method": {"name": "r²SCAN", "program": "our DFT code", "known_error": "On alloys and other crystals with few anions or none in our tests, it missed measured formation enthalpies by 0.05 eV per atom and volumes by 1.5% on average. Its competing phases and elements may have used one too. Put on one zero, their energies agreed within 0.13 meV per atom in nine of ten, but about one magnetic run in fifty ended in another state."}, "notes": ["A learned potential took the relaxation's first steps, and DFT finished it. No distortion of lower symmetry was looked for, except any that an order of spins or orbitals brings, so the crystal may be unstable against one.", "The values with spin–orbit coupling rest on a further run, with no atom moved. All the others leave it out. In our tests on ThN and ThTe, the coupling raised the formation energy by 0.01 eV per atom in our DFT code, but by 0.06 and 0.03 in VASP.", "The hull is built from a list of measured and predicted phases of these elements, in the same method. Most of those were relaxed by a learned potential and then loosely by DFT, which in a few left the potential's cell as it was.", "In our tests the cohesive energies of 22 transition metals missed by 0.4 eV per atom on average, and a compound carries its elements' errors in proportion.", "In our tests the cohesive energies of Th to Cm missed by up to 1 eV per atom.", "The states at the Fermi level are averaged over about 0.1 eV.", "The formation energy is relative to fcc Th and fcc Rh.", "The relaxed crystal is itself among the listed phases, one from the Materials Project.", "Thorium has no stable isotope, so this crystal is radioactive."], "values": {"formation_energy_eV_per_atom": -0.998, "energy_above_hull_meV_per_atom": 0, "cohesive_energy_eV_per_atom": 6.69, "band_gap_eV": 0.0, "states_at_fermi_level_per_eV_per_atom": 0.58, "unenhanced_sommerfeld_coefficient_mJ_per_K2_per_mol_of_atoms": 1.37, "density_g_per_cm3": 11.99, "volume_Å3_per_atom": 23.2, "magnetic_order": "none", "formation_energy_with_spin_orbit_eV_per_atom": -1.015, "band_gap_with_spin_orbit_eV": 0.0, "states_at_fermi_level_with_spin_orbit_per_eV_per_atom": 0.59, "dimensions_of_bonding": 3, "is_polar": false, "nearest_neighbours_Å": {"Th–Rh": 2.86}, "neighbours": {"Th": "7 Rh (4 at 2.86, 1 at 3.08 and 2 at 3.34 Å) and 8 Th (2 at 3.75, 4 at 3.88 and 2 at 3.89 Å)", "Rh": "7 Th (4 at 2.86, 1 at 3.08 and 2 at 3.34 Å) and 2 Rh at 3.08 Å"}, "lowest_mixture_of_other_formulas": [{"formula": "Th4Rh3", "space_group": "I-43d", "share_of_atoms": 0.583, "formation_energy_eV_per_atom": -0.808, "structure_is_by_analogy": true}, {"formula": "Th2Rh3", "space_group": "Pmma", "share_of_atoms": 0.417, "formation_energy_eV_per_atom": -0.949, "structure_is_by_analogy": true}], "energy_above_that_mixture_meV_per_atom": -131}, "measured": ["Measured: band gap 0 eV (B_f, a metal, no gap).", "Measured: formation enthalpy -232.6 kJ/mol (orthorhombic, 298 K).", "Measured: formation enthalpy -232.6 kJ/mol, or -1.205 eV/atom (orthorhombic, 298 K)."], "structure": {"cell": {"a": 3.89, "b": 11.587, "c": 4.117}, "sites": [["Th", "4c", 0, 0.1353, 0.25], ["Rh", "4c", 0, 0.4013, 0.25]], "relaxed_in": "r²SCAN", "before_relaxation": {"source": "a calculated one from the Materials Project", "space_group": "Cmcm", "cell": {"a": 3.898, "b": 11.656, "c": 4.099}, "sites": [["Th", "4c", 0, 0.1354, 0.25], ["Rh", "4c", 0, 0.401, 0.25]]}}, "notes_on_the_results": {"notes": ["Learned potentials relaxed some other structures of this formula and put them higher, and DFT didn't calculate them, so one may still be lower. Of those with another symmetry than this one, the nearest is in space group Pnma, and is estimated to lie about 30 meV per atom higher.", "No lower state came from starting with parallel spins."]}, "run_times": {"relaxation_and_ground_state": ["Our DFT code, r²SCAN single point, 4 runs (4 atoms): from 4 s (324 k-points, light settings) to 6 s (324 k-points, spin-polarised, light settings) on 4 vCPUs (AMD EPYC), summing to 20 s.", "Our DFT code, r²SCAN relaxation (4 atoms, 400 k-points, 5 steps): 8 s on 4 vCPUs (AMD EPYC).", "Our DFT code, r²SCAN relaxation (4 atoms, 2,112 k-points, 7 steps): 18 s on 16 vCPUs (AMD EPYC).", "Our DFT code, r²SCAN single point with band energies (4 atoms, 480 k-points, bands at 358 k-points): 9 s on 4 vCPUs (AMD EPYC).", "Our DFT code, r²SCAN single point with density of states (4 atoms, 1,500 k-points): 15 s on 4 vCPUs (AMD EPYC).", "Our DFT code, r²SCAN+SOC single point with density of states (4 atoms, 1,500 k-points): 24 s on 16 vCPUs (AMD EPYC).", "Together these used 15 vCPU-minutes."]}}